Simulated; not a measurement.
{"formula": "Ge4Se3S", "space_group": "P-1", "property": "a dopant's or impurity's charge states, levels and formation energy", "of": {"defect": "H on Se's site", "site": ["Se", "2i", 0.3033, 0.2989, 0.3545]}, "series": ["Guests on Se's site in Ge4Se3S (P-1)", "H on Se's site in different crystals"], "results": {"r²SCAN+rVV10": {"method": {"name": "r²SCAN+rVV10 supercell at one k-point, searched from several starting structures in PBEsol, corrected for its size, and set against HSE06's band edges, with the energies of the states that are stable or nearly so from a larger supercell of 144 atoms at four k-points", "program": "VASP 6.6.1 for the supercells and the alignment of the band edges, and our DFT code for the host's permittivities, gap in HSE06 and competing phases, with our own scripts for the search, the relaxations and the size correction", "known_error": "As it's run here, 16 levels of single donors were 0.12 eV from measured ones on average, or 39% of their mean depth. It gave no value for 4 more, which may be the harder ones. The tests of the method as it's run here weren't blind: the calculation, and our rules for which values count, were refined after results on those cases had been seen, though nothing was fitted to them. With earlier builds and no larger supercell, a blind test missed our pass mark on 20 donors, whose depths were 0.15 eV from measured ones on average (75% of the mean depth). Formation energies were checked only for 8 interstitial 3d metals in Si, and were 0.43 eV (16%) from measured ones on average, and mostly too low.", "formation_energies": "They are VASP's, all raised by 0.03 eV, which is our DFT code's difference from it on single points at a charge of −1, each with its own elements. That is because VASP's PAW files here are lighter."}, "values": {"host_band_gap_in_HSE06_eV": 1.46, "stable_charges": [1, -1], "transition_levels": [{"charges": "+1/-1", "above_valence_band_eV": 0.56, "below_conduction_band_eV": 0.9}], "formation_energy_with_fermi_level_at_valence_band_top_eV": {"+1": 1.77, "0": 2.52, "-1": 2.88}, "formation_energy_with_fermi_level_in_mid_gap_eV": 2.15, "growth_for_these_energies": {"favours_the_defect": "most", "chemical_potentials_from_elements_at_0_K_eV": {"H": -0.71, "Se": -0.48}, "in_equilibrium_with": ["the phases into which the crystal would decompose, in its place", "elemental Ge", "H₂ gas at 1000 K and 1 bar", "solid GeSe from Alexandria"]}, "capture_of_a_carrier": {"check_of_the_relaxation_energy": {"method": "r²SCAN+rVV10 in VASP, on its own structures, corrected for each cell's size", "in_the_first_supercell_at_one_k_point_eV": 0.76, "in_144_atoms_with_four_k_points_eV": 0.66, "note": "If the defect's level is nearly degenerate, those four can hide a real Jahn–Teller distortion, and that cell's value may itself be too low.", "doubt": "With the atoms held in the first supercell, that method's carrier may be mixed with its band, so that value isn't settled."}, "charge_before": 0, "captures": "hole", "zero_phonon_line_eV": 0.75, "relaxation_energy_eV": null, "mean_phonon_energy_meV": null, "huang_rhys_factor": null, "classical_barrier_to_nonradiative_capture_eV": null, "emission_peak_if_radiative_eV": null, "emission_width_at_300_K_eV": null}}, "bader_charges": {"method": "Bader's partition of r²SCAN+rVV10's density in our DFT code, on VASP's structures and spins, in units of e. They are usually much smaller than formal charges.", "by_the_cell's_charge": {"+1": {"guest": -0.37, "atom_that_it_replaces": -0.68, "nearest_neighbours": [{"element": "Ge", "count": 2, "mean_charge": 0.75, "in_the_perfect_crystal": 0.72}]}, "−1": {"guest": -0.37, "atom_that_it_replaces": -0.68, "nearest_neighbours": [{"element": "Ge", "count": 1, "mean_charge": 0.37, "in_the_perfect_crystal": 0.69}]}}}, "second_code": {"method": "Our DFT code repeated the stable states in r²SCAN+rVV10 as single points on VASP's structures and spins, with its own PAW files and its own energies of the elements. It then searched each for a lower electronic state, with the spin free and the atoms held. The structures, the band edges, any change in a larger supercell and any hydrogen-like estimate are taken from the first calculation, so those aren't checked.", "levels_above_valence_band": {"(+1/−1)": {"VASP_eV": 0.56, "dft_eV": 0.56, "difference_as_percent_of_the_gap": 0.1}}, "formation_energy_from_the_elements_in_mid_gap": {"VASP_eV": 1.9, "dft_eV": 1.92, "difference_as_percent": 1.4}, "search_by_charge": {"+1": "It found no state more than 0.05 eV lower.", "−1": "It found no state more than 0.05 eV lower."}}}, "HSE06": {"method": {"name": "HSE06 supercell at one k-point, with the atoms relaxed from where r²SCAN+rVV10 left them after a search in PBEsol, and corrected for its size, with r²SCAN+rVV10's changes of energy in a larger supercell of 144 atoms at four k-points", "program": "Our DFT code, after the semilocal runs in VASP 6.6.1, with our own scripts for the search, the relaxations and the size correction", "known_error": "As it's run here, 19 levels of single donors were 0.10 eV from measured ones on average, or 32% of their mean depth. It gave no value for 1 more, which may be the harder ones. The tests of the method as it's run here weren't blind: the calculation, and our rules for which values count, were refined after results on those cases had been seen, though nothing was fitted to them. With an earlier build of VASP, no larger supercell and the atoms held, a blind test missed our pass mark on 20 donors, whose depths were 0.13 eV from measured ones on average (59% of the mean depth)."}, "values": {"host_band_gap_eV": 1.46, "stable_charges": [1, -1], "transition_levels": [{"charges": "+1/-1", "above_valence_band_eV": 0.63, "below_conduction_band_eV": 0.84}]}}, "DD-RSH-CAM": {"method": {"name": "DD-RSH-CAM supercell at one k-point, with the atoms relaxed from where r²SCAN+rVV10 left them after a search in PBEsol, and corrected for its size, with r²SCAN+rVV10's changes of energy in a larger supercell of 144 atoms at four k-points", "program": "Our DFT code, after the semilocal runs in VASP 6.6.1, with our own scripts for the search, the relaxations and the size correction", "known_error": "As it's run here, 20 levels of single donors were 0.15 eV from measured ones on average, or 50% of their mean depth, and mostly too deep. The tests of the method as it's run here weren't blind: the calculation, and our rules for which values count, were refined after results on those cases had been seen, though nothing was fitted to them. With an earlier build of VASP, no larger supercell and the atoms held, a blind test missed our pass mark on 17 donors, whose depths were 0.19 eV from measured ones on average (79% of the mean depth)."}, "values": {"host_band_gap_eV": 1.41, "stable_charges": [1, -1], "transition_levels": [{"charges": "+1/-1", "above_valence_band_eV": 0.63, "below_conduction_band_eV": 0.78}]}}}, "agreement": "The functionals r²SCAN+rVV10, HSE06 and DD-RSH-CAM agree that this defect can turn positive (a donor level) or negative (an acceptor level), and that it is stable at a charge of +1 and −1. A level counts here however deep it is, and needn't dope the crystal. The one level that can be compared is (+1/−1): r²SCAN+rVV10, HSE06 and DD-RSH-CAM put it 38%, 43% and 45% of the way up their gaps, and differ by 7% of the gap. These results aren't independent: the hybrids start from r²SCAN+rVV10's structures and spins, or from each other's, and try no other charge, and r²SCAN+rVV10 takes HSE06's band edges.", "formation_energy_from_the_elements_in_mid_gap": {"about": "The guest comes from its element at 0 K, and any atom that it replaces returns to its own, so no compound limits their chemical potentials. The Fermi level is in the middle of HSE06's gap, and each method has its own lowest charge there. The elements have r²SCAN's structures and magnetic orders in each method, but for weak moments and moves worth under 0.05 eV, and any change that r²SCAN found in a larger supercell is added in each. Unless it's noted otherwise, the r²SCAN and rev-vdW-DF2 values are VASP's, shifted by our DFT code's difference from it on single points in r²SCAN. The HSE06 value comes from the same code and supercells as its levels, with no dispersion forces. The rev-vdW-DF2 value comes from single points in VASP on r²SCAN's structures and spins, at each charge within 0.5 eV of the lowest in r²SCAN. HSE06's and rev-vdW-DF2's formation energies haven't been checked against measurements.", "r²SCAN+rVV10": {"program": "VASP, shifted towards our DFT code", "charge": -1, "energy_eV": 1.92}, "HSE06": {"program": "our DFT code", "charge": -1, "energy_eV": 1.89, "by_charge_with_fermi_level_at_valence_band_top_eV": {"+1": 1.37, "−1": 2.62}}, "rev-vdW-DF2": {"program": "VASP, shifted towards our DFT code", "charge": -1, "energy_eV": 2.08}, "agreement": {"on_the_sign": "they agree", "spread_eV": 0.19, "spread_as_percent_of_the_mean_size": 10}}, "explaining_quantities": {"about": "These are for the first supercell, and the charges that came out stable, except those whose energy is only an estimate. Each functional relaxes from the last one's structure, and stops once it's predicted to gain under 8 meV more (16 in r²SCAN, after its first step), so distances may be a few hundredths of an Å off its own minimum, or still the last one's. One k-point can split bonds that should be equal, by as much as 6% for a soft centre in a narrow gap, and so a splitting of that size doesn't show a real distortion. A guest's move off its site may be false too. Orbitals are Kohn–Sham ones at the supercell's one k-point, which misses the band edges, and count from that functional's own valence-band top with no correction for the cell's charge, so they aren't transition levels. The nearest atoms needn't all be bonded.", "host_band_edges_on_r²SCAN+rVV10's_structure_with_the_mean_potentials_aligned": {"r²SCAN+rVV10": {"valence_band_top_eV": 0.0, "conduction_band_bottom_eV": 1.1}, "HSE06": {"valence_band_top_eV": -0.16, "conduction_band_bottom_eV": 1.3}}, "host_static_permittivity_in_r²SCAN_principal_values": [17.0, 17.6, 21.9], "r²SCAN+rVV10": {"moments_and_shares": "within VASP's atomic spheres", "nearest_atoms_of_the_replaced_atom_Å": {"Ge": [2.56, 2.57, 2.57]}, "by_charge": {"+1": {"nearest_atoms_Å": {"Ge": [1.81, 1.89], "Se": [2.98]}, "guest_off_its_site_Å": 0.94, "largest_move_of_a_host_atom_Å": 0.55, "the_cell's_moment_μB": 0, "highest_filled_orbital": {"eV": -0.21, "percent_on_the_guest": 0}, "lowest_empty_orbital": {"eV": 1.17, "percent_on_the_guest": 0}}, "-1": {"nearest_atoms_Å": {"Ge": [1.61, 2.36, 2.49]}, "guest_off_its_site_Å": 1.35, "largest_move_of_a_host_atom_Å": 2.15, "the_cell's_moment_μB": 0, "highest_filled_orbital": {"eV": -0.08, "percent_on_the_guest": 0}, "lowest_empty_orbital": {"eV": 1.25, "percent_on_the_guest": 0}}}}, "HSE06": {"moments_and_shares": "Hirshfeld's and Voronoi's, in our DFT code", "nearest_atoms_of_the_replaced_atom_Å": {"Ge": [2.56, 2.56, 2.57]}, "by_charge": {"+1": {"nearest_atoms_Å": {"Ge": [1.8, 1.87], "Se": [2.97]}, "guest_off_its_site_Å": 0.95, "largest_move_of_a_host_atom_Å": 0.55, "the_cell's_moment_μB": 0, "highest_filled_orbital": {"eV": -0.22, "percent_on_the_guest": 0}, "lowest_empty_orbital": {"eV": 1.56, "percent_on_the_guest": 2}}, "-1": {"nearest_atoms_Å": {"Ge": [1.59, 2.37, 2.48]}, "guest_off_its_site_Å": 1.36, "largest_move_of_a_host_atom_Å": 2.15, "the_cell's_moment_μB": 0, "highest_filled_orbital": {"eV": -0.07, "percent_on_the_guest": 1}, "lowest_empty_orbital": {"eV": 1.66, "percent_on_the_guest": 2}}}}, "DD-RSH-CAM": {"moments_and_shares": "Hirshfeld's and Voronoi's, in our DFT code", "nearest_atoms_of_the_replaced_atom_Å": {"Ge": [2.56, 2.57, 2.58]}, "by_charge": {"+1": {"nearest_atoms_Å": {"Ge": [1.8, 1.88], "Se": [2.95]}, "guest_off_its_site_Å": 0.97, "largest_move_of_a_host_atom_Å": 0.54, "the_cell's_moment_μB": 0, "highest_filled_orbital": {"eV": -0.19, "percent_on_the_guest": 0}, "lowest_empty_orbital": {"eV": 1.52, "percent_on_the_guest": 2}}, "-1": {"nearest_atoms_Å": {"Ge": [1.61, 2.36, 2.47]}, "guest_off_its_site_Å": 1.37, "largest_move_of_a_host_atom_Å": 2.15, "the_cell's_moment_μB": 0, "highest_filled_orbital": {"eV": -0.06, "percent_on_the_guest": 1}, "lowest_empty_orbital": {"eV": 1.61, "percent_on_the_guest": 2}}}}}, "structure": {"host": {"relaxed_in": "r²SCAN+rVV10", "relaxed_by": "our DFT code", "cell": {"a": 5.879, "b": 5.879, "c": 11.485, "alpha": 101.76, "beta": 102.22, "gamma": 100.71}, "sites": [["Ge", "2i", 0.1277, 0.246, 0.1248], ["Ge", "2i", 0.2418, 0.616, 0.6208], ["Ge", "2i", 0.2437, 0.8702, 0.3798], ["Ge", "2i", 0.3627, 0.2547, 0.8678], ["Se", "2i", 0.2075, 0.697, 0.1512], ["Se", "2i", 0.2975, 0.8064, 0.8498], ["Se", "2i", 0.3033, 0.2989, 0.3545], ["S", "2i", 0.1889, 0.2112, 0.6502]], "starting_structure": "an ordered model of a disordered alloy, made by putting other elements into a structure from the Materials Project or the Crystallography Open Database and relaxing it with the learned potential PET-OMat"}, "defect_in_r²SCAN+rVV10": {"supercell_vectors_Å": [[-11.759, 0.017, -0.021], [3.539, -2.952, -10.849], [-3.71, -11.548, 0.007]], "the_16_nearest_atoms_from_the_guest_by_charge_Å": {"+1": [["Ge", 0.28, -1.63, 0.74], ["Ge", -0.21, 0.76, -1.71], ["Se", 0.86, -2.35, -1.62], ["S", -2.02, -2.3, 0.58], ["Se", -2.7, 0.58, -1.46], ["Se", -0.11, 3.25, -1.27], ["Ge", -3.17, 1.18, 1.06], ["Se", 3.15, 0.57, -1.55], ["Ge", 3.34, 1.04, 1.02], ["Ge", -2.56, -1.94, -1.77], ["S", -1.04, -0.7, 3.86], ["Ge", -1.13, 1.7, 3.56], ["Ge", -0.79, 3.92, 1.14], ["Ge", 3.37, -1.97, -1.81], ["Ge", 2.44, -1.11, 3.55], ["S", 3.81, -2.31, 0.59]], "-1": [["Ge", 0.74, -0.79, -1.18], ["Ge", -0.56, 0.52, 2.24], ["Ge", -2.46, -0.2, -0.33], ["Ge", -0.04, 2.63, -0.53], ["Se", -1.39, -0.69, -2.64], ["S", -0.45, -1.92, 2.49], ["Se", 1.99, 0.87, 2.4], ["Ge", 3.19, -0.14, -0.72], ["Ge", 0.93, -3.16, -0.39], ["S", -2.47, 2.21, -0.75], ["Se", 0.37, 2.29, -2.97], ["S", -1.39, -3.65, -0.72], ["S", 3.36, 2.23, -0.91], ["Ge", -2.82, -2.35, 2.15], ["Ge", 3.07, -2.38, 2.11], ["Ge", 1.99, 3.41, 2.12]]}}}, "notes": {"on all the methods": ["Charges from +1 to −1 were calculated, in a supercell of 64 atoms whose images lie 11.8 Å apart. There, at one mean-value k-point, away from Γ, VASP relaxed 83 defect structures with PBEsol, and then, with r²SCAN+rVV10, the best at each charge that the defect held. A relaxation stops, often at its first step in the second functional, once it is predicted to gain under 4 meV more in the first or 8 meV in the second (16 after its first step), and that gain is counted. One that runs out of steps may have up to 50 meV left. The size correction (after Kumagai and Oba) uses a static permittivity of 17 to 22 by axis. Of the structures in PBEsol, 36 began from random distortions on the reported site, at charges of +1, 0 and −1, and twelve of these came to no usable end. Where PBEsol left other forms near the best there, the lowest few were relaxed in r²SCAN+rVV10 too. Last, five in PBEsol began from the best structure of a nearby charge. That stage found no clearly lower state that is counted. Each of three sites of Se had its own search through the charges. The numbers here are for the site Se3, on which the defect costs least in r²SCAN+rVV10, to within 0.05 eV, at a charge of −1.", "The levels on the other sites are only for information, and are from r²SCAN+rVV10's energies in the first supercell, counted from HSE06's valence-band top. On Se1 it costs 0.41 eV more in mid-gap, and has (+1/−1) at 0.70 eV. On Se2 it costs 0.34 eV more in mid-gap, and has (+1/−1) at 0.77 eV.", "Only the nearest neighbours are listed, so longer bonds may be left out.", "An element's sites are numbered in the order in which the structure lists them.", "Every value leaves out spin–orbit coupling, which in r²SCAN+rVV10 hardly changes the host's gap.", "The host was relaxed with its symmetry kept. On a coarser k-mesh that both codes took, VASP's gap with the supercell's PAW files differs from our DFT code's in HSE06 by −0.006 eV (−0.4%), and in DD-RSH-CAM by +0.026 eV (+1.8%).", "DD-RSH-CAM's share of exact exchange comes from the electronic permittivity in r²SCAN, and wasn't made self-consistent. Fitted to the screening in the random-phase approximation on r²SCAN's bands, its inverse range is 1.24 Å⁻¹.", "The search can still miss a lower structure. In 91 settled defects of a random sample, twelve further random starting structures at each charge that they held lowered the least energy at some Fermi level by over 0.1 eV in 11, in r²SCAN's first supercell. The median of those falls was 0.4 eV (17% of the gap), and the largest 1.9 eV. Counting unstable charges too, 27 of 424 states fell by over 0.1 eV. This record's values include no such further random structures.", "To scale any error here, 0.1 eV is 6.9% of this crystal's gap in HSE06. The tests and other runs of ours that the methods' notes cite mostly used earlier builds of the programs."], "on r²SCAN+rVV10": ["Aligned by the mean electrostatic potential, HSE06's valence-band top lies 0.16 eV below r²SCAN+rVV10's, and its conduction-band bottom 0.19 eV above r²SCAN+rVV10's, whose gap is 1.10 eV with the supercell's settings. Unless it is said below, a deep level stays put while those edges move, so its depth changes by that edge's shift.", "With r²SCAN+rVV10, VASP also relaxed the states that are stable or nearly so in a larger supercell, of 144 atoms whose images lie 15.6 Å apart, and corrected them likewise. That changed their energies by +0.01 eV at +1, −0.04 eV at 0 and −0.07 eV at −1. In that cell they and the perfect crystal were last relaxed with four k-points in place of one, which by itself changed their energies by up to 0.07 eV. The results include those changes, while the structures and the relaxation that follows a capture are the first cell's. Any other charge takes the change of the nearest one that was repeated. Counting from the valence-band top, the first cell alone gave (+1/−1) at 0.60 eV.", "The level (+1/−1) takes more than one electron at once (negative U), and there the charge 0 lies 0.20 eV higher.", "At a charge of +1, it has 2 Ge at 1.81 to 1.89 Å, where Se had 3 Ge at 2.56 Å (of which 1 Ge is now 3.65 Å away), and lies 0.9 Å off the site. At a charge of −1, it has 1 Ge at 1.61 Å, where Se had 3 Ge at 2.56 Å (of which 2 Ge are now 3.27 to 3.32 Å away), and lies 1.4 Å off the site, and one Ge atom has moved 2.2 Å towards the defect's site.", "These energies put the crystal 31 meV per atom above its competing phases of other formulas, so it is taken as level with them, which narrows the chemical potentials' range or fixes them.", "At a charge of 0 the defect can capture a hole from the valence-band top, which frees 0.75 eV. The atoms then rearrange, by 16.4 amu^½ Å in mass-weighted distance. An atom moves by 1.5 Å or more, even to the nearest copy of the final structure. Any error in HSE06's gap passes into these energies. This capture is at the level (+1/0), 0.75 eV above the valence-band top and 0.70 eV below the conduction-band bottom. That isn't among the levels above, since the state at a charge of 0 misses being stable by 0.20 eV where it comes nearest. In that state, with one unpaired electron and 48% of the atoms' spin on two Ge, it has 1 Ge at 1.61 Å, where Se had 3 Ge at 2.56 Å (of which 2 Ge are now 3.40 Å away), and lies 1.4 Å off the site, and one Ge atom has moved 1.8 Å towards the defect's site. With the atoms held, the captured hole's level lies near its band as the supercell's own run has that, which needn't be at the edge from which these energies count. So it may be mixed with that band's states, which would weaken the forces, and the relaxation energy, the phonons' energy, the Huang–Rhys factor, the barrier and any emission aren't settled. One pair of parabolas doesn't describe so long a move, so the phonons' energy, the Huang–Rhys factor and the barrier can't be trusted. In our tests of an earlier version of this method in GaN, emission peaks were 0.15 to 0.9 eV too low, or 4 to 26% of its gap.", "H₂ is taken as no richer than at 1000 K and 1 bar, and all else is at 0 K. ", "The chemical potentials rest on energies at 0 K in r²SCAN+rVV10, by our DFT code, of the elements, the host and any competing phases, each relaxed within its symmetry and searched for lower magnetic states in small cells. Those phases were picked from lists of known and predicted crystals by earlier calculations and learned potentials' estimates, so one may have been missed. Unmeasured cells that seem to be only the host with a little of the guest weren't counted."], "on HSE06": ["Our DFT code then relaxed the perfect cell and three of the defect's structures in HSE06, on the same lattice but without dispersion forces. The perfect cell's atoms moved by up to 0.02 Å, which gained 0.02 eV, and the defect's structures were given the same moves beforehand. The valence-band top and the gap of 1.47 eV are HSE06's by our DFT code for the crystal's own cell, whose atoms were relaxed likewise, but on a k-mesh and with its symmetry kept. That widened the gap by 0.01 eV.", "At each structure's end our DFT code searched for a lower electronic state, with the net spin free. The atoms were held in that search, so it can miss a state that is lower only once they have moved. For the states that count it found none more than 0.03 eV lower.", "With r²SCAN+rVV10, VASP also relaxed the states that are stable or nearly so in a larger supercell, of 144 atoms whose images lie 15.6 Å apart, and corrected them likewise. That changed their energies by +0.01 eV at +1, −0.04 eV at 0 and −0.07 eV at −1. In that cell they and the perfect crystal were last relaxed with four k-points in place of one, which by itself changed their energies by up to 0.07 eV. HSE06 wasn't run in that cell, and its energies at those charges are given the same changes. Any other charge takes the change of the nearest one that was repeated.", "As the Fermi level rises through the gap, the defect's charge goes from +1 to −1. (+1/−1) lies 0.63 eV above the valence-band top and 0.84 eV below the conduction-band bottom. It takes more than one electron at once (negative U), and there the charge 0 lies 0.24 eV higher.", "Counting from the valence-band top, the study from r²SCAN+rVV10's energies, in HSE06's gap of 1.46 eV on r²SCAN's structure, has (+1/−1) at 0.56 eV.", "At a charge of +1, it has 2 Ge at 1.80 to 1.87 Å, where Se had 3 Ge at 2.54 to 2.57 Å (of which 1 Ge is now 3.67 Å away), and lies 1.0 Å off the site. At a charge of −1, it has 1 Ge at 1.59 Å, where Se had 3 Ge at 2.54 to 2.57 Å (of which 2 Ge are now 3.29 to 3.33 Å away), and lies 1.4 Å off the site, and one Ge atom has moved 2.2 Å towards the defect's site.", "The defect's own relaxation in HSE06 gained 0.03 eV at +1, 0.02 eV at 0 and 0.03 eV at −1.", "The following capture's numbers are only for information, and aren't settled, since one of its two states isn't counted as stable. At a charge of 0 the defect can capture a hole from the valence-band top, which frees 0.87 eV. The atoms then rearrange, by 16.5 amu^½ Å in mass-weighted distance, and give 0.83 eV to phonons, so the emission peaks at 0.04 eV. Of that relaxation, 0.05 eV is the correction for the cell's size, mostly for the ions' polarisation beyond it. The motion and its forces are only those within the cell. An atom moves by 1.5 Å or more, even to the nearest copy of the final structure. Any error in HSE06's gap passes into these energies. So this capture's relaxation probably includes a step from one well to another, which one pair of parabolas doesn't describe, and no phonon energy, Huang–Rhys factor, barrier or width is given. This capture is at the level (+1/0), 0.87 eV above the valence-band top and 0.59 eV below the conduction-band bottom. That isn't among the levels above, since the state at a charge of 0 misses being stable by 0.24 eV where it comes nearest. In that state, with one unpaired electron and 57% of the atoms' spin on three Ge, it has 1 Ge at 1.60 Å, where Se had 3 Ge at 2.54 to 2.57 Å (of which 2 Ge are now 3.42 Å away), and lies 1.4 Å off the site, and one Ge atom has moved 1.8 Å towards the defect's site."], "on DD-RSH-CAM": ["Our DFT code then relaxed the perfect cell and three of the defect's structures in DD-RSH-CAM, on the same lattice but without dispersion forces. The perfect cell's atoms moved by up to 0.02 Å, which gained 0.01 eV, and the defect's structures were given the same moves beforehand. The valence-band top and the gap of 1.41 eV are DD-RSH-CAM's by our DFT code for the crystal's own cell, whose atoms were relaxed likewise, but on a k-mesh and with its symmetry kept. That hardly changed the gap. DD-RSH-CAM's share of exact exchange falls from 100% at short range to 8% at long range, which is the inverse of the crystal's electronic permittivity, and is half way between at 0.4 Å.", "At each structure's end our DFT code searched for a lower electronic state, with the net spin free. The atoms were held in that search, so it can miss a state that is lower only once they have moved. For the states that count it found none more than 0.03 eV lower.", "With r²SCAN+rVV10, VASP also relaxed the states that are stable or nearly so in a larger supercell, of 144 atoms whose images lie 15.6 Å apart, and corrected them likewise. That changed their energies by +0.01 eV at +1, −0.04 eV at 0 and −0.07 eV at −1. In that cell they and the perfect crystal were last relaxed with four k-points in place of one, which by itself changed their energies by up to 0.07 eV. DD-RSH-CAM wasn't run in that cell, and its energies at those charges are given the same changes. Any other charge takes the change of the nearest one that was repeated.", "As the Fermi level rises through the gap, the defect's charge goes from +1 to −1. (+1/−1) lies 0.63 eV above the valence-band top and 0.78 eV below the conduction-band bottom. It takes more than one electron at once (negative U), and there the charge 0 lies 0.23 eV higher.", "Counting from the valence-band top, the study from r²SCAN+rVV10's energies, in HSE06's gap of 1.5 eV, has (+1/−1) at 0.56 eV. That puts (+1/−1) 0.90 eV below HSE06's conduction-band bottom.", "At a charge of +1, it has 2 Ge at 1.80 to 1.88 Å, where Se had 3 Ge at 2.57 Å (of which 1 Ge is now 3.68 Å away), and lies 1.0 Å off the site. At a charge of −1, it has 1 Ge at 1.61 Å, where Se had 3 Ge at 2.57 Å (of which 2 Ge are now 3.30 to 3.34 Å away), and lies 1.4 Å off the site, and one Ge atom has moved 2.2 Å towards the defect's site.", "The defect's own relaxation in DD-RSH-CAM gained 0.03 eV at +1, 0.02 eV at 0 and 0.03 eV at −1.", "The following capture's numbers are only for information, and aren't settled, since one of its two states isn't counted as stable. At a charge of 0 the defect can capture a hole from the valence-band top, which frees 0.86 eV. The atoms then rearrange, by 16.6 amu^½ Å in mass-weighted distance, and give 0.80 eV to phonons, so the emission peaks at 0.07 eV. Of that relaxation, 0.04 eV is the correction for the cell's size, mostly for the ions' polarisation beyond it. The motion and its forces are only those within the cell. An atom moves by 1.5 Å or more, even to the nearest copy of the final structure. Any error in DD-RSH-CAM's gap passes into these energies. So this capture's relaxation probably includes a step from one well to another, which one pair of parabolas doesn't describe, and no phonon energy, Huang–Rhys factor, barrier or width is given. This capture is at the level (+1/0), 0.86 eV above the valence-band top and 0.55 eV below the conduction-band bottom. That isn't among the levels above, since the state at a charge of 0 misses being stable by 0.23 eV where it comes nearest. In that state, with one unpaired electron and 55% of the atoms' spin on three Ge, it has 1 Ge at 1.61 Å, where Se had 3 Ge at 2.57 Å (of which 2 Ge are now 3.44 Å away), and lies 1.4 Å off the site, and one Ge atom has moved 1.8 Å towards the defect's site."]}, "run_times": ["HSE06 single point, with a search for lower states, in our DFT code, 2 runs (64 atoms): 686 s each on 8 vCPUs (Intel Xeon).", "HSE06 relaxation, with a search for lower states, in our DFT code, 4 runs (64 atoms): 407 to 1,584 s each on 8 vCPUs (AMD EPYC, Intel Xeon).", "HSE06 band edges of the host in our DFT code, 2 runs (16 atoms): 36 to 104 s each on 16 vCPUs (AMD EPYC, Intel Xeon).", "HSE06 relaxation of the host's own cell in our DFT code (16 atoms): 236 s on 8 vCPUs (Intel Xeon).", "DD-RSH-CAM single point, with a search for lower states, in our DFT code, 2 runs (64 atoms): 907 to 1,952 s each on 8 vCPUs (Intel Xeon).", "DD-RSH-CAM relaxation, with a search for lower states, in our DFT code, 4 runs (64 atoms): 1,190 to 6,498 s each on 8 vCPUs (Intel Xeon).", "DD-RSH-CAM band edges of the host in our DFT code, 2 runs (16 atoms): 76 to 142 s each on 16 vCPUs (AMD EPYC, Intel Xeon).", "DD-RSH-CAM relaxation of the host's own cell in our DFT code (16 atoms): 495 s on 8 vCPUs (Intel Xeon).", "HSE06 single point of a reference in our DFT code, 2 runs (2 to 3 atoms): 5 to 26 s each on 8 vCPUs (AMD EPYC).", "r²SCAN+rVV10 single point, with a search for lower states, in our DFT code, 3 runs (64 atoms): 125 to 254 s each on 8 vCPUs (Intel Xeon).", "r²SCAN+rVV10 single point of a reference in our DFT code, 2 runs (2 to 3 atoms): 4 to 6 s each on 8 vCPUs (AMD EPYC, Intel Xeon)."]}